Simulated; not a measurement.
{"material": "amorphous B₂O₃ on Si", "family": "amorphous insulators on silicon, germanium and other cubic channels", "design": {"channel": "Si", "host": "B", "guest": null, "share": 0.1, "nitrogen": 0}, "what": "one periodic stack of amorphous B₂O₃ and Si(001), with two interfaces", "formula": "B58O103Si88", "method": "A stack is periodic, with two abrupt interfaces on Si(001), and has no native oxide, interlayer, hydrogen or fixed charge. The insulator has just enough extra anions to take the electrons of the faces' cut bonds. The insulator was melted and quenched between the faces by the learned potential PET-MAD, with every mass set to 25 u, under restraints that keep the channel whole, its back bonds free of anions, the anions apart and the film unpolarised. Then r²SCAN relaxed it for up to about eight steps at one k-point, with the channel's inner planes held, and lined up the two sides by the potentials at their atoms. The insulator's edges are medians over 6 cells of the glass alone, which PET-MAD quenched and r²SCAN relaxed. They are from PBE0 with 1/ε∞ of exact exchange, in one snapshot of PET-MAD's zero-point and 300 K vibrations. The channel's edges are HSE06's at r²SCAN's lattice, with the valence edge raised as spin–orbit coupling raises r²SCAN's. The code is our DFT code, but for the channel's lattice and spin–orbit shift and the glass's ε∞, which are VASP's.", "check_against_measurements": {"summary": "This method failed its check, against internal photoemission from one group on 12 channels and photoemission from seven groups on silicon. Between channels, a change in the insulator's conduction edge over the channel's valence edge was 0.68 eV off (root mean square), where 0.5 was allowed and predicting no change gives 0.70. A change of insulator was 0.69 eV off for electrons, against 0.64, and 0.87 for holes, against 0.92. Without silica, both were about twice as far off as predicting no change. Against internal photoemission, the conduction edges of insulators other than silica lay 0.5 eV too low on silicon, on average, and 0.5 eV too high on germanium. Barriers for holes were 0.7 eV too high on average, and Al₂O₃'s and HfO₂'s on silicon 0.9 to 2.3 eV too high. Nine of the alloy channels weren't compared, SiGe among them. The channel's gap, which the barrier for electrons subtracts, is unchecked, as are the density, the permittivity and the bonds.", "properties": {}}, "caveats": ["The potential feels no long-range field, and it sets where the ions near the interface end up, and so the interface's dipole. Melting eight pairs again in r²SCAN moved their mean barriers by up to 0.7 eV, and the standard errors leave that out.", "A stack has a gap if r²SCAN gives it over 0.3 eV at its one k-point. The others are averaged in, and the mean is unsound if they are the majority.", "By our own rule, a cell is partly crystallised if its cations' strongest Bragg peak is over half a perfect crystal's. Glassy ones have 0.15 to 0.4 of it, and some lie between.", "The hybrid's gaps of these glasses can miss those of real films by about 2 eV either way. Silica's is 9.9 eV against a measured 8.9 (Afanas'ev and Stesmans, 2000)."], "this_stack": {"electron_barrier_ev": 2.653, "hole_barrier_ev": 6.614, "r2scan_gap_at_one_k_point_ev": 1.314}, "mean_of_all_stacks": {"electron_barrier_ev": 3.426, "hole_barrier_ev": 5.84, "percent_with_a_gap": 100.0}, "partly_crystallised": false, "strongest_bragg_peak_of_the_cations": 0.117, "mean_atom_of_the_channel_faces": {"bonds_to_insulator_anions": 2.0, "bonds_to_insulator_cations": 0.0, "bonds_along_the_face": 0.0, "share_with_under_four_bonds": 0.0}, "largest_force_left_ev_angstrom": 0.081, "quench_ps": 13.8, "structure_from_learned_potential": {"lattice_angstrom": [[10.88, 0.0, 0.0], [0.0, 10.88, 0.0], [0.0, 0.0, 33.774]], "sites_fractional": [["Si", 0.9764, 0.9774, 0.4011], ["Si", 0.2736, 0.2641, 0.404], ["Si", 0.9875, 0.4824, 0.3976], ["Si", 0.2655, 0.7529, 0.4021], ["Si", 0.4681, 0.9668, 0.4028], ["Si", 0.7813, 0.2743, 0.4008], ["Si", 0.4712, 0.4773, 0.3994], ["Si", 0.775, 0.7681, 0.4029], ["Si", 0.1292, 0.3667, 0.3621], ["Si", 0.3751, 0.1202, 0.3632], ["Si", 0.1219, 0.8674, 0.3637], ["Si", 0.3686, 0.6173, 0.3595], ["Si", 0.6242, 0.3713, 0.3636], ["Si", 0.8729, 0.1213, 0.3614], ["Si", 0.6237, 0.871, 0.3648], ["Si", 0.8747, 0.6253, 0.3609], ["Si", 0.0006, 0.2455, 0.322], ["Si", 0.2456, 0.9981, 0.3232], ["Si", 0.0004, 0.7482, 0.3214], ["Si", 0.2443, 0.4954, 0.3206], ["Si", 0.5008, 0.2458, 0.3228], ["Si", 0.7439, 0.9982, 0.3227], ["Si", 0.5004, 0.7468, 0.3227], ["Si", 0.7456, 0.4996, 0.3224], ["Si", 0.125, 0.125, 0.2819], ["Si", 0.375, 0.375, 0.2819], ["Si", 0.125, 0.625, 0.2819], ["Si", 0.375, 0.875, 0.2819], ["Si", 0.625, 0.125, 0.2819], ["Si", 0.875, 0.375, 0.2819], ["Si", 0.625, 0.625, 0.2819], ["Si", 0.875, 0.875, 0.2819], ["Si", 0.0, 0.0, 0.2416], ["Si", 0.25, 0.25, 0.2416], ["Si", 0.0, 0.5, 0.2416], ["Si", 0.25, 0.75, 0.2416], ["Si", 0.5, 0.0, 0.2416], ["Si", 0.75, 0.25, 0.2416], ["Si", 0.5, 0.5, 0.2416], ["Si", 0.75, 0.75, 0.2416], ["Si", 0.125, 0.375, 0.2013], ["Si", 0.375, 0.125, 0.2013], ["Si", 0.125, 0.875, 0.2013], ["Si", 0.375, 0.625, 0.2013], ["Si", 0.625, 0.375, 0.2013], ["Si", 0.875, 0.125, 0.2013], ["Si", 0.625, 0.875, 0.2013], ["Si", 0.875, 0.625, 0.2013], ["Si", 0.0, 0.25, 0.1611], ["Si", 0.25, 0.0, 0.1611], ["Si", 0.0, 0.75, 0.1611], ["Si", 0.25, 0.5, 0.1611], ["Si", 0.5, 0.25, 0.1611], ["Si", 0.75, 0.0, 0.1611], ["Si", 0.5, 0.75, 0.1611], ["Si", 0.75, 0.5, 0.1611], ["Si", 0.125, 0.125, 0.1208], ["Si", 0.375, 0.375, 0.1208], ["Si", 0.125, 0.625, 0.1208], ["Si", 0.375, 0.875, 0.1208], ["Si", 0.625, 0.125, 0.1208], ["Si", 0.875, 0.375, 0.1208], ["Si", 0.625, 0.625, 0.1208], ["Si", 0.875, 0.875, 0.1208], ["Si", 0.0008, 0.9997, 0.0786], ["Si", 0.2473, 0.2513, 0.0778], ["Si", 0.0006, 0.5003, 0.0797], ["Si", 0.2511, 0.7464, 0.081], ["Si", 0.4966, 0.0026, 0.0824], ["Si", 0.7509, 0.2504, 0.0823], ["Si", 0.4981, 0.4994, 0.0794], ["Si", 0.752, 0.7497, 0.0796], ["Si", 0.1244, 0.3815, 0.0363], ["Si", 0.373, 0.1176, 0.0396], ["Si", 0.1265, 0.866, 0.0398], ["Si", 0.3704, 0.6219, 0.0386], ["Si", 0.6257, 0.3697, 0.0418], ["Si", 0.873, 0.1318, 0.0404], ["Si", 0.6234, 0.8817, 0.0433], ["Si", 0.8754, 0.6231, 0.0382], ["Si", 0.9705, 0.2792, 0.9995], ["Si", 0.278, 0.9608, 0.0009], ["Si", 0.0197, 0.7279, 0.9973], ["Si", 0.2297, 0.5232, 0.9931], ["Si", 0.5179, 0.2271, 0.0026], ["Si", 0.7243, 0.0269, 0.0032], ["Si", 0.4885, 0.7677, 0.0044], ["Si", 0.7621, 0.478, 0.0003], ["O", 0.798, 0.758, 0.6405], ["O", 0.1336, 0.8122, 0.6654], ["O", 0.4329, 0.0034, 0.9021], ["B", 0.2546, 0.5166, 0.665], ["O", 0.2203, 0.1915, 0.4434], ["B", 0.581, 0.0549, 0.5444], ["O", 0.0282, 0.5895, 0.8346], ["O", 0.1607, 0.0459, 0.4936], ["O", 0.386, 0.8642, 0.9863], ["B", 0.3484, 0.7937, 0.8255], ["B", 0.4305, 0.5349, 0.5614], ["O", 0.6347, 0.6136, 0.6236], ["O", 0.2124, 0.047, 0.8097], ["B", 0.2308, 0.8961, 0.5833], ["O", 0.049, 0.0572, 0.4346], ["B", 0.9626, 0.6597, 0.8109], ["O", 0.8438, 0.9577, 0.8129], ["O", 0.8079, 0.3329, 0.498], ["O", 0.3624, 0.9687, 0.493], ["O", 0.3727, 0.3735, 0.4174], ["O", 0.9014, 0.0663, 0.5592], ["O", 0.6214, 0.1254, 0.9856], ["O", 0.5337, 0.0226, 0.6556], ["B", 0.5844, 0.2812, 0.6478], ["O", 0.8236, 0.4082, 0.6651], ["O", 0.2323, 0.9322, 0.8952], ["O", 0.5808, 0.4664, 0.7955], ["O", 0.2054, 0.0013, 0.9615], ["B", 0.9478, 0.0274, 0.5945], ["B", 0.7856, 0.4521, 0.4875], ["B", 0.3352, 0.3325, 0.9475], ["O", 0.5203, 0.8371, 0.6213], ["O", 0.8755, 0.8736, 0.4172], ["B", 0.0762, 0.4892, 0.7085], ["O", 0.3819, 0.0764, 0.7033], ["B", 0.3274, 0.964, 0.6979], ["B", 0.5881, 0.891, 0.5915], ["O", 0.2171, 0.9413, 0.7153], ["O", 0.7965, 0.9535, 0.9683], ["O", 0.526, 0.9588, 0.5638], ["O", 0.0829, 0.4171, 0.795], ["O", 0.2469, 0.0034, 0.6042], ["B", 0.4298, 0.4415, 0.629], ["O", 0.9054, 0.927, 0.615], ["O", 0.7019, 0.247, 0.6388], ["B", 0.694, 0.5886, 0.7231], ["O", 0.5748, 0.7079, 0.9701], ["O", 0.6992, 0.4776, 0.4592], ["O", 0.8821, 0.7521, 0.831], ["O", 0.3452, 0.8805, 0.7961], ["O", 0.0512, 0.8168, 0.7318], ["B", 0.17, 0.103, 0.5984], ["B", 0.3198, 0.5739, 0.8406], ["O", 0.2215, 0.7839, 0.601], ["B", 0.1344, 0.207, 0.9432], ["B", 0.5322, 0.3533, 0.7961], ["O", 0.052, 0.8931, 0.8236], ["B", 0.2474, 0.4842, 0.5212], ["B", 0.465, 0.1996, 0.7963], ["O", 0.738, 0.2134, 0.4422], ["O", 0.3823, 0.8752, 0.6745], ["O", 0.2388, 0.6279, 0.648], ["O", 0.5365, 0.3759, 0.6263], ["B", 0.3542, 0.9182, 0.8868], ["O", 0.8543, 0.3445, 0.5991], ["O", 0.2219, 0.9027, 0.5427], ["O", 0.8139, 0.8469, 0.9082], ["O", 0.1241, 0.6292, 0.9808], ["B", 0.929, 0.8756, 0.8237], ["O", 0.3809, 0.4871, 0.5947], ["B", 0.6447, 0.5717, 0.7919], ["B", 0.7947, 0.3312, 0.6341], ["O", 0.7177, 0.6909, 0.4405], ["B", 0.7481, 0.7274, 0.8374], ["B", 0.1354, 0.8537, 0.7031], ["O", 0.5337, 0.5757, 0.4306], ["O", 0.8964, 0.3127, 0.7806], ["O", 0.9561, 0.5064, 0.5648], ["B", 0.1547, 0.5865, 0.4564], ["B", 0.0207, 0.6972, 0.7375], ["O", 0.4479, 0.3084, 0.9706], ["B", 0.4845, 0.2912, 0.8953], ["O", 0.6901, 0.6556, 0.6896], ["O", 0.223, 0.4943, 0.8414], ["O", 0.3657, 0.4564, 0.6628], ["B", 0.8304, 0.2364, 0.7557], ["O", 0.6953, 0.5283, 0.96], ["B", 0.3274, 0.0044, 0.8011], ["B", 0.5433, 0.0596, 0.8953], ["O", 0.8028, 0.1173, 0.5004], ["O", 0.709, 0.6183, 0.824], ["O", 0.5356, 0.095, 0.5091], ["B", 0.2503, 0.9757, 0.5112], ["B", 0.1998, 0.7432, 0.639], ["O", 0.7958, 0.2674, 0.7185], ["B", 0.1451, 0.0985, 0.4572], ["B", 0.5079, 0.5115, 0.8868], ["B", 0.7122, 0.8879, 0.8877], ["O", 0.3104, 0.6775, 0.8167], ["O", 0.5502, 0.576, 0.5587], ["O", 0.0714, 0.3536, 0.5969], ["O", 0.0095, 0.0872, 0.7942], ["B", 0.4666, 0.0287, 0.4828], ["O", 0.7629, 0.6063, 0.5682], ["O", 0.4103, 0.3151, 0.8032], ["O", 0.0489, 0.0891, 0.6079], ["O", 0.0178, 0.217, 0.9584], ["O", 0.5148, 0.2274, 0.6767], ["O", 0.5502, 0.1825, 0.8897], ["O", 0.7112, 0.8741, 0.5873], ["B", 0.4782, 0.9102, 0.6509], ["O", 0.6813, 0.8123, 0.8558], ["O", 0.8878, 0.377, 0.4115], ["O", 0.3909, 0.8257, 0.8623], ["O", 0.366, 0.8601, 0.4124], ["O", 0.4249, 0.0826, 0.797], ["O", 0.957, 0.6635, 0.7714], ["O", 0.5532, 0.3946, 0.8867], ["O", 0.2086, 0.3834, 0.5417], ["B", 0.197, 0.0218, 0.9216], ["O", 0.0542, 0.5528, 0.434], ["B", 0.6067, 0.6079, 0.9475], ["B", 0.8868, 0.0597, 0.7921], ["O", 0.6858, 0.1059, 0.5595], ["B", 0.7914, 0.3842, 0.7037], ["O", 0.2247, 0.6843, 0.4434], ["O", 0.745, 0.4746, 0.7271], ["O", 0.3658, 0.3026, 0.907], ["B", 0.1676, 0.3184, 0.5735], ["O", 0.0088, 0.4054, 0.7294], ["O", 0.8091, 0.1185, 0.7682], ["B", 0.7093, 0.6731, 0.6502], ["O", 0.5116, 0.0243, 0.4449], ["O", 0.1466, 0.1295, 0.9102], ["O", 0.6513, 0.9922, 0.8953], ["O", 0.3575, 0.5422, 0.5282], ["O", 0.5531, 0.6002, 0.9115], ["O", 0.1653, 0.4499, 0.6841], ["O", 0.053, 0.6127, 0.7103], ["B", 0.9609, 0.4042, 0.588], ["B", 0.6514, 0.5844, 0.4447], ["O", 0.6488, 0.6385, 0.7575], ["O", 0.2294, 0.2616, 0.9613], ["O", 0.2213, 0.2065, 0.5821], ["B", 0.8042, 0.8524, 0.6142], ["B", 0.1129, 0.4978, 0.8234], ["B", 0.8529, 0.5519, 0.547], ["B", 0.4793, 0.1092, 0.6796], ["B", 0.6475, 0.5971, 0.5837], ["B", 0.0948, 0.0087, 0.8096], ["O", 0.1776, 0.5205, 0.4893], ["O", 0.2983, 0.465, 0.9551], ["O", 0.9487, 0.7948, 0.9599], ["O", 0.8434, 0.5454, 0.5065], ["B", 0.8536, 0.8662, 0.9465], ["O", 0.8653, 0.3786, 0.9853], ["B", 0.9944, 0.3807, 0.7688], ["O", 0.4247, 0.5509, 0.8598], ["B", 0.7797, 0.2222, 0.4803], ["B", 0.7967, 0.0983, 0.5406], ["O", 0.5863, 0.2393, 0.7882]]}, "structure_after_r2scan": {"lattice_angstrom": [[10.88, 0.0, 0.0], [0.0, 10.88, 0.0], [0.0, 0.0, 33.774]], "sites_fractional": [["Si", 0.9774, 0.9806, 0.4007], ["Si", 0.2757, 0.2691, 0.403], ["Si", 0.9941, 0.4838, 0.3996], ["Si", 0.269, 0.7614, 0.4004], ["Si", 0.4709, 0.9714, 0.402], ["Si", 0.7847, 0.2802, 0.4008], ["Si", 0.4714, 0.4815, 0.3991], ["Si", 0.7769, 0.7731, 0.4028], ["Si", 0.1309, 0.3701, 0.3619], ["Si", 0.3769, 0.1238, 0.3629], ["Si", 0.1231, 0.8723, 0.3632], ["Si", 0.3702, 0.6217, 0.3591], ["Si", 0.6264, 0.3756, 0.3641], ["Si", 0.8737, 0.1252, 0.3617], ["Si", 0.6259, 0.874, 0.3645], ["Si", 0.8796, 0.6278, 0.3629], ["Si", 0.002, 0.2475, 0.3218], ["Si", 0.2476, 0.0008, 0.3227], ["Si", 0.0019, 0.7495, 0.3215], ["Si", 0.2463, 0.498, 0.3203], ["Si", 0.5034, 0.249, 0.3227], ["Si", 0.7462, 0.0005, 0.3223], ["Si", 0.5028, 0.7493, 0.3222], ["Si", 0.7495, 0.5027, 0.3229], ["Si", 0.125, 0.125, 0.2819], ["Si", 0.375, 0.375, 0.2819], ["Si", 0.125, 0.625, 0.2819], ["Si", 0.375, 0.875, 0.2819], ["Si", 0.625, 0.125, 0.2819], ["Si", 0.875, 0.375, 0.2819], ["Si", 0.625, 0.625, 0.2819], ["Si", 0.875, 0.875, 0.2819], ["Si", 0.0, 0.0, 0.2416], ["Si", 0.25, 0.25, 0.2416], ["Si", 0.0, 0.5, 0.2416], ["Si", 0.25, 0.75, 0.2416], ["Si", 0.5, 0.0, 0.2416], ["Si", 0.75, 0.25, 0.2416], ["Si", 0.5, 0.5, 0.2416], ["Si", 0.75, 0.75, 0.2416], ["Si", 0.125, 0.375, 0.2013], ["Si", 0.375, 0.125, 0.2013], ["Si", 0.125, 0.875, 0.2013], ["Si", 0.375, 0.625, 0.2013], ["Si", 0.625, 0.375, 0.2013], ["Si", 0.875, 0.125, 0.2013], ["Si", 0.625, 0.875, 0.2013], ["Si", 0.875, 0.625, 0.2013], ["Si", 0.0, 0.25, 0.1611], ["Si", 0.25, 0.0, 0.1611], ["Si", 0.0, 0.75, 0.1611], ["Si", 0.25, 0.5, 0.1611], ["Si", 0.5, 0.25, 0.1611], ["Si", 0.75, 0.0, 0.1611], ["Si", 0.5, 0.75, 0.1611], ["Si", 0.75, 0.5, 0.1611], ["Si", 0.125, 0.125, 0.1208], ["Si", 0.375, 0.375, 0.1208], ["Si", 0.125, 0.625, 0.1208], ["Si", 0.375, 0.875, 0.1208], ["Si", 0.625, 0.125, 0.1208], ["Si", 0.875, 0.375, 0.1208], ["Si", 0.625, 0.625, 0.1208], ["Si", 0.875, 0.875, 0.1208], ["Si", 0.0008, 0.0, 0.0792], ["Si", 0.2476, 0.2511, 0.0783], ["Si", 1.0, 0.5006, 0.0799], ["Si", 0.2495, 0.7485, 0.0815], ["Si", 0.4954, 0.0037, 0.0827], ["Si", 0.7515, 0.2507, 0.0825], ["Si", 0.4986, 0.4995, 0.0801], ["Si", 0.7518, 0.75, 0.0802], ["Si", 0.1253, 0.3819, 0.0372], ["Si", 0.3724, 0.1188, 0.0393], ["Si", 0.1257, 0.8687, 0.0397], ["Si", 0.3702, 0.6234, 0.0404], ["Si", 0.6262, 0.3707, 0.0422], ["Si", 0.8753, 0.1325, 0.0408], ["Si", 0.6235, 0.8825, 0.0445], ["Si", 0.8738, 0.624, 0.0383], ["Si", 0.9734, 0.2795, 0.0003], ["Si", 0.2798, 0.9604, 0.0011], ["Si", 0.02, 0.7281, 0.9987], ["Si", 0.2308, 0.5264, 0.9961], ["Si", 0.5204, 0.2275, 0.0035], ["Si", 0.7245, 0.0279, 0.0054], ["Si", 0.4881, 0.768, 0.0069], ["Si", 0.7638, 0.476, 0.001], ["O", 0.8116, 0.8055, 0.6414], ["O", 0.1782, 0.8499, 0.6646], ["O", 0.4556, 0.0337, 0.9061], ["B", 0.3058, 0.5528, 0.6658], ["O", 0.2198, 0.1979, 0.4426], ["B", 0.5931, 0.0851, 0.5405], ["O", 0.0591, 0.6585, 0.8367], ["O", 0.1644, 0.0542, 0.4931], ["O", 0.3879, 0.8635, 0.9869], ["B", 0.3766, 0.8543, 0.8194], ["B", 0.477, 0.5658, 0.5553], ["O", 0.6535, 0.6636, 0.6187], ["O", 0.2345, 0.116, 0.8044], ["B", 0.2565, 0.9127, 0.5812], ["O", 0.0493, 0.0585, 0.4352], ["B", 0.9972, 0.7257, 0.8111], ["O", 0.8676, 0.016, 0.8002], ["O", 0.8051, 0.3428, 0.4988], ["O", 0.373, 0.9932, 0.4945], ["O", 0.3736, 0.3783, 0.4179], ["O", 0.9055, 0.1214, 0.5648], ["O", 0.6231, 0.1253, 0.9862], ["O", 0.5545, 0.0858, 0.6467], ["B", 0.6335, 0.3335, 0.6453], ["O", 0.851, 0.4885, 0.6631], ["O", 0.2604, 0.951, 0.8932], ["O", 0.6288, 0.5123, 0.794], ["O", 0.2111, 0.0003, 0.9603], ["B", 0.9722, 0.0649, 0.593], ["B", 0.7808, 0.4613, 0.4878], ["B", 0.3426, 0.3421, 0.949], ["O", 0.5591, 0.8863, 0.6212], ["O", 0.877, 0.8782, 0.4183], ["B", 0.1391, 0.5386, 0.7144], ["O", 0.4145, 0.1392, 0.698], ["B", 0.3609, 0.026, 0.6934], ["B", 0.6197, 0.925, 0.5876], ["O", 0.2491, 0.0038, 0.7098], ["O", 0.7985, 0.9513, 0.9714], ["O", 0.552, 0.9793, 0.5586], ["O", 0.1083, 0.479, 0.8001], ["O", 0.2761, 0.0205, 0.6015], ["B", 0.4727, 0.4816, 0.6236], ["O", 0.9352, 0.9603, 0.6131], ["O", 0.7543, 0.3069, 0.6399], ["B", 0.707, 0.6634, 0.7208], ["O", 0.576, 0.7014, 0.9742], ["O", 0.6987, 0.4858, 0.4587], ["O", 0.9111, 0.8192, 0.8272], ["O", 0.3583, 0.9428, 0.7912], ["O", 0.0943, 0.8705, 0.7297], ["B", 0.205, 0.1225, 0.5932], ["B", 0.3556, 0.636, 0.8362], ["O", 0.2584, 0.8024, 0.6007], ["B", 0.142, 0.2118, 0.9437], ["B", 0.5693, 0.4049, 0.7956], ["O", 0.0744, 0.9637, 0.8186], ["B", 0.2997, 0.5007, 0.5156], ["B", 0.4952, 0.255, 0.7951], ["O", 0.7433, 0.2185, 0.4428], ["O", 0.4192, 0.9341, 0.6725], ["O", 0.2955, 0.6695, 0.6533], ["O", 0.5813, 0.4178, 0.6205], ["B", 0.3825, 0.9558, 0.8852], ["O", 0.9362, 0.3752, 0.6099], ["O", 0.2333, 0.9156, 0.5417], ["O", 0.8249, 0.8677, 0.9084], ["O", 0.1244, 0.6296, 0.9823], ["B", 0.9526, 0.9412, 0.8158], ["O", 0.4238, 0.5329, 0.5905], ["B", 0.6713, 0.6273, 0.789], ["B", 0.8477, 0.3904, 0.6367], ["O", 0.7142, 0.699, 0.4405], ["B", 0.7777, 0.7885, 0.8327], ["B", 0.1762, 0.9053, 0.7003], ["O", 0.5298, 0.5807, 0.4313], ["O", 0.9233, 0.3821, 0.7807], ["O", 0.9884, 0.4979, 0.5542], ["B", 0.1684, 0.5881, 0.4556], ["B", 0.0795, 0.7514, 0.7405], ["O", 0.4556, 0.3107, 0.9706], ["B", 0.4909, 0.3194, 0.8936], ["O", 0.6737, 0.7127, 0.6859], ["O", 0.2554, 0.5633, 0.8427], ["O", 0.4098, 0.4858, 0.6582], ["B", 0.8564, 0.3149, 0.7536], ["O", 0.6959, 0.5244, 0.96], ["B", 0.3476, 0.0671, 0.7971], ["B", 0.5639, 0.0937, 0.8983], ["O", 0.8143, 0.1299, 0.502], ["O", 0.7461, 0.6792, 0.8177], ["O", 0.5445, 0.1231, 0.5059], ["B", 0.2586, 0.9909, 0.5099], ["B", 0.2456, 0.7762, 0.64], ["O", 0.8175, 0.3609, 0.7186], ["B", 0.146, 0.1044, 0.456], ["B", 0.5204, 0.5435, 0.8817], ["B", 0.7331, 0.9261, 0.888], ["O", 0.3422, 0.7365, 0.811], ["O", 0.5995, 0.5981, 0.5535], ["O", 0.1413, 0.3926, 0.5905], ["O", 0.0329, 0.1518, 0.7859], ["B", 0.4754, 0.0493, 0.4808], ["O", 0.8076, 0.591, 0.5776], ["O", 0.4432, 0.3738, 0.794], ["O", 0.083, 0.1179, 0.6017], ["O", 0.0257, 0.2184, 0.9591], ["O", 0.5641, 0.2814, 0.6749], ["O", 0.566, 0.2158, 0.8908], ["O", 0.7432, 0.9088, 0.5831], ["B", 0.5095, 0.9682, 0.6466], ["O", 0.709, 0.8704, 0.8512], ["O", 0.8923, 0.3802, 0.4137], ["O", 0.4283, 0.8862, 0.8548], ["O", 0.3678, 0.8674, 0.4143], ["O", 0.4499, 0.14, 0.7955], ["O", 0.0012, 0.7267, 0.7716], ["O", 0.546, 0.4222, 0.8768], ["O", 0.2848, 0.3927, 0.5364], ["B", 0.2106, 0.0296, 0.9212], ["O", 0.0647, 0.5388, 0.4388], ["B", 0.6092, 0.6083, 0.9496], ["B", 0.9107, 0.1237, 0.7827], ["O", 0.6889, 0.1461, 0.5587], ["B", 0.825, 0.4758, 0.7024], ["O", 0.2227, 0.6917, 0.441], ["O", 0.7981, 0.5761, 0.7251], ["O", 0.3752, 0.3271, 0.9073], ["B", 0.2279, 0.3379, 0.5669], ["O", 0.0561, 0.4625, 0.7324], ["O", 0.8342, 0.1932, 0.7612], ["B", 0.7149, 0.726, 0.6477], ["O", 0.5188, 0.0328, 0.4437], ["O", 0.1562, 0.136, 0.9101], ["O", 0.673, 0.0287, 0.8982], ["O", 0.4059, 0.5678, 0.522], ["O", 0.558, 0.6122, 0.9127], ["O", 0.2181, 0.4916, 0.6876], ["O", 0.1422, 0.6623, 0.7216], ["B", 0.0221, 0.425, 0.5852], ["B", 0.6485, 0.5922, 0.4441], ["O", 0.6489, 0.695, 0.7553], ["O", 0.2385, 0.2658, 0.961], ["O", 0.2642, 0.2201, 0.5766], ["B", 0.8303, 0.8911, 0.6124], ["B", 0.1427, 0.565, 0.8264], ["B", 0.875, 0.5461, 0.5465], ["B", 0.5116, 0.1698, 0.6738], ["B", 0.6856, 0.6174, 0.5825], ["B", 0.1174, 0.0762, 0.8032], ["O", 0.2136, 0.5305, 0.4885], ["O", 0.3047, 0.4712, 0.9585], ["O", 0.9507, 0.7943, 0.9602], ["O", 0.8315, 0.5548, 0.509], ["B", 0.8594, 0.8718, 0.9482], ["O", 0.868, 0.378, 0.9857], ["B", 0.028, 0.4436, 0.7714], ["O", 0.4659, 0.6108, 0.8517], ["B", 0.7847, 0.2315, 0.4803], ["B", 0.8035, 0.1325, 0.5423], ["O", 0.6206, 0.2869, 0.7957]]}, "definitions": "The barrier for holes is the channel's valence edge less the insulator's, and that for electrons is the insulator's conduction edge less the channel's. By our own rule, the glass's valence edge passes over one filled level for every 20 anions, which in oxides usually puts it 0.2 to 0.7 eV under the highest, and with nitrogen can put it further. Its conduction edge passes over up to as many empty levels that are spread over fewer than ten atoms.", "run_times": ["r²SCAN and HSE06 on the channel's crystal in our DFT code (8 atoms): 26 s on 16 vCPUs (Intel Xeon).", "melt, quench and vibrations of the glass with PET-MAD, 6 runs (130 atoms): 1,594 to 1,760 s each on 4 vCPUs (Intel Xeon).", "r²SCAN relaxation of the glass in our DFT code, 6 runs (130 atoms): 505 to 1,236 s each on 16 vCPUs (AMD EPYC, Intel Xeon).", "levels of the glass in our DFT code, once with HSE06 and twice with dielectric-dependent PBE0, 6 runs (130 atoms): 222 to 370 s each on 16 vCPUs (AMD EPYC, Intel Xeon).", "melt and quench of the insulator on the channel with PET-MAD, 10 runs (249 atoms): 623 to 1,571 s each on 16 vCPUs (AMD EPYC, Intel Xeon).", "r²SCAN relaxation of the stack in our DFT code, 10 runs (249 atoms): 131 to 528 s each on 16 vCPUs (AMD EPYC, Intel Xeon)."]}